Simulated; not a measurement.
{"formula": "CdC4N2H4Cl2", "space_group": "C2/m", "property": "point defect", "of": {"defect": "Br on Cl's site"}, "method": {"name": "r²SCAN+rVV10 supercell at one k-point, searched from several starting structures in PBEsol, corrected for its size, and set against HSE06's band edges", "program": "VASP 6.6.1, with our DFT code for the band edges and the permittivity, and pydefect 0.10.1 for the correction"}, "notes": ["Charges from +2 to −2 were calculated, in a supercell of 78 atoms whose images lie 9.9 Å apart. There, at one mean-value k-point, away from Γ, VASP relaxed 15 defect structures with PBEsol, and then, with r²SCAN+rVV10, the best at each charge that the defect held. A relaxation stops, often at its first step in the second functional, once it is predicted to gain under 4 meV more in the first or 8 meV in the second, and that gain is counted. One that runs out of steps may have up to 50 meV left. The size correction (after Kumagai and Oba) uses a static permittivity of 4.3 to 5.3 by axis.", "An electron that might trap itself beside it wasn't sought. Only the nearest neighbours are listed, so longer bonds may be left out. HSE06 often makes so wide a gap too narrow, by a few tenths of an eV or, in the widest, by over 2 eV, so levels may lie further from one edge or both than is given, and one just inside the true gap may be missed. The edges' error also passes into the formation energies of charged states, and of those with a shallow or localised carrier.", "The remaining notes are on the crystal's structure and ground state.", "The gap in r²SCAN+rVV10 is typically 20 to 30% too narrow, by our tests."], "caution": "Some of these results are doubtful; see the notes after them.", "structure": {"cell": {"a": 11.722, "b": 7.524, "c": 3.725, "beta": 94.37}, "sites": [["Cd", "2a", 0, 0, 0], ["C", "8j", 0.0912, 0.4078, 0.9104], ["N", "4g", 0, 0.3164, 0], ["H", "8j", 0.1647, 0.3332, 0.8348], ["Cl", "4i", 0.1578, 0, 0.537]], "relaxed_in": "r²SCAN+rVV10", "starting_structure": "a measured one from the Crystallography Open Database"}, "values": {"host_band_gap_eV": 3.85, "stable_charges": [0], "further_charges_may_be_stable": true, "transition_levels": [], "formation_energy_with_fermi_level_at_valence_band_top_eV": {"0": 0.02}, "formation_energy_with_fermi_level_in_mid_gap_eV": 0.02, "growth_for_these_energies": {"chemical_potentials_from_elements_at_0_K_eV": {"Br": -1.17, "Cl": -1.74}, "in_equilibrium_with": ["the phases into which the crystal would decompose, in its place", "solid CdCl₂ from the Materials Project", "solid Cd(NH₃)₂Cl₂ from the Materials Project", "solid CdBr₂ from the Materials Project"]}}, "ground_state": {"method": "r²SCAN+rVV10", "program": "our DFT code", "energy_above_hull_meV_per_atom": 196, "magnetic_order": "none"}, "notes_on_the_results": {"notes": ["Aligned by the mean electrostatic potential, HSE06's valence-band top lies 0.56 eV below r²SCAN+rVV10's, and its conduction-band bottom 0.48 eV above r²SCAN+rVV10's, whose gap is 2.81 eV with the supercell's settings. Unless it is said below, a deep level stays put while those edges move, so its depth changes by that edge's shift.", "At a charge of 0, it has 2 Cd at 2.72 to 2.76 Å and 6 H at 2.76 to 3.27 Å, where Cl had 2 Cd at 2.62 Å and 6 H at 2.74 to 3.26 Å. At a charge of +1 the defect has the localised hole. 52% of its orbital is on one Br, with 36% on one Cl nearby. The Br's 2 bonds to Cd, of 2.72 to 2.76 Å, lengthen by between 0.09 and 0.40 Å. At one Cl, the angle between its two bonds closes from 90° to 82°. Of the atoms that hold it, one Br and one Cl close from 3.74 to 3.01 Å.", "By these energies the crystal can't form from Cl₂, H₂ and N₂ at 1000 K and 1 bar (−1.20 eV for Cl, −0.71 eV for H and −1.03 eV for N), so, of the growths that its competing phases allow, the one that needs the least of those gases is taken, whether or not it is the best. These energies put the crystal 194 meV per atom above its competing phases of other formulas, so it is taken as level with them, which narrows the chemical potentials' range or fixes them.", "The following capture's numbers are only for information, and aren't settled, since the energy of one of its two charges isn't. At a charge of +1 the defect can capture an electron from the conduction-band bottom, which frees 3.48 eV. The atoms then move, by 5.8 amu^½ Å in mass-weighted distance, and give 1.17 eV to phonons, so the emission peaks at 2.31 eV. Of that relaxation, 0.21 eV is the correction for the cell's size, mostly for the ions' polarisation beyond it. The motion and its forces are only those within the cell. By the forces that set off that motion, the phonons' mean energy is 28 meV, and so the Huang–Rhys factor is 42. That makes the band 0.42 eV wide at half its height in the cold, and 0.60 eV at 300 K. The two states' parabolas cross 1.1 eV up, which is the classical barrier to capture without light. Any error in HSE06's gap passes into these energies.", "At a charge of +1 no opposite charge draws the hole, and the perfect crystal may trap one about as deeply, as it did in about half of our other such cases. So that charge's energy and levels aren't settled. Whether a charge more positive than 0 is stable isn't known, since that turns on an energy that this method can't give.", "These numbers aren't settled, and are only for information. With the Fermi level at the valence-band top, the formation energy came out at −0.35 eV at a charge of +1. A localised carrier's energy is from an orbital of the distorted cell without it, and moves with its band edge from r²SCAN to HSE06. Counted from the valence-band top, the runs put the level (+1/0) at 0.37 eV.", "No growth is in equilibrium with so unstable a crystal. Its own atoms' chemical potentials are on average 0.19 eV higher than those that are used, and one element's may be many times that, which would shift the formation energies, but not the levels."], "on_the_method": {"known_error": "This sort of defect wasn't checked systematically, but donors' levels deeper than 0.1 eV were 0.4 eV from measured ones on average, and anion vacancies' 0.6 eV; formation energies were 0.5 eV off for Schottky and Frenkel pairs, nearly all in halides, and a like calculation of neutral oxygen vacancies was 0.8 eV off."}}, "run_times": {"this_property": ["Our DFT code, r²SCAN single point, 2 runs (13 atoms): 7 s (54 k-points) and 14 s (240 k-points) on 4 vCPUs (AMD EPYC).", "Our DFT code, r²SCAN single point with band energies (13 atoms, 54 k-points, bands at 118 k-points): 6 s on 16 vCPUs (AMD EPYC).", "Our DFT code, r²SCAN single point with band energies, 2 runs (13 atoms, 54 k-points): 6 s (bands at 35 k-points) and 6 s (bands at 15 k-points) on 4 vCPUs (AMD EPYC).", "Our DFT code, HSE06 single point with band energies (13 atoms, 54 k-points, bands at 4 k-points): 40 s on 16 vCPUs (Intel Xeon).", "Our DFT code, r²SCAN single point with band energies (13 atoms, 135 k-points, bands at 4 k-points): 11 s on 4 vCPUs (AMD EPYC).", "Our DFT code, r²SCAN DFPT Γ-point phonons, permittivity and Born charges with their ground state (13 atoms, 54 k-points, further k-points of its own for the field's response): 19 s on 16 vCPUs (AMD EPYC).", "pydefect, finite-size charge corrections, 34 runs: 2 to 9 s each on 4 vCPUs (AMD EPYC), summing to 2.7 min.", "Its runs, timed or not, include those on the perfect crystal, and any on an element, but not those behind its hull of competing phases."]}}